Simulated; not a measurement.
{"formula": "NiMoO4", "space_group": "C2/m", "property": "refractive index and optical absorption", "method": {"name": "r²SCAN+U by independent particles, moved to HSE06's gap, without excitons, local fields, phonons or spin–orbit coupling", "program": "dft", "known_error": "We have no test on magnets, and in our tests on 54 other crystals with direct gaps over 1.2 eV, it missed the refractive index measured below the gap by 3% on average."}, "notes": ["In a magnet one shift for all transitions is crude, and those within an ion's own shell, which colour many such crystals, are missing.", "The onsets share the error of HSE06's gap. In our tests on 44 magnetic insulators of 3d metals, HSE06 missed the measured gap, mostly an edge of absorption, by 0.7 eV on average, and was usually too wide.", "Coordinates of k are in the reciprocal axes of the conventional cell.", "The remaining notes are on the crystal's structure and ground state.", "In our tests on oxides of divalent Mn or Ni, the gap in r²SCAN with a U was mostly too narrow, by up to 1.8 eV.", "r²SCAN+U can choose the wrong magnetic order, or give one to a crystal that really has none."], "caution": "The crystal's structure or ground state is in some doubt; see the notes after the results.", "values": {"refractive_index_at_long_wavelengths": 2.21, "electronic_permittivity": 4.9, "refractive_index_at_589_nm": 2.3, "refractive_index_at_589_nm_by_polarisation": {"at 51° from c": 2.29, "along b": 2.3, "at 27° from a": 2.31}, "birefringence_at_long_wavelengths": 0.014, "birefringence_at_589_nm": 0.017, "abbe_number": 20, "onset_of_direct_absorption_at_1_per_μm_eV": 4.26, "onset_above_band_gap_eV": 0.19, "onset_of_direct_absorption_at_10_per_μm_eV": 4.5, "direct_absorption_at_589_nm_per_μm": 0, "efficiency_of_an_ideal_solar_cell_0.5_μm_thick_by_direct_absorption_percent": 0.0}, "structure": {"cell": {"a": 9.611, "b": 8.793, "c": 7.65, "beta": 114.03}, "sites": [["Ni", "4g", 0, 0.1856, 0], ["Ni", "4i", 0.1852, 0, 0.3426], ["Mo", "4h", 0, 0.2188, 0.5], ["Mo", "4i", 0.2194, 0, 0.8619], ["O", "4i", 0.1503, 0, 0.0603], ["O", "4i", 0.1529, 0, 0.5888], ["O", "8j", 0.0011, 0.1513, 0.7368], ["O", "8j", 0.1559, 0.3381, 0.5793], ["O", "8j", 0.1613, 0.3443, 0.0783]], "relaxed_in": "r²SCAN+U (U = 2.4 eV on Ni and 2.7 eV on Mo)", "starting_structure": "a calculated one from the Materials Project"}, "ground_state": {"method": "r²SCAN+U", "program": "dft", "energy_above_hull_meV_per_atom": 0, "magnetic_order": "ferromagnetic", "kind_of_order_is_decided_in_this_method": false}, "notes_on_the_results": {"notes": ["Every transition is moved up by 0.96 eV, which makes the least direct gap 4.16 eV, as in HSE06. The band gap in HSE06 is 4.07 eV, and without a phonon or the flip of a spin nothing is absorbed between the two.", "The transition across r²SCAN+U's least direct gap, at a point near k = (0.49, 0.04, −0.09), is weak: its Kane energy 2|p|²/m is 0.15 eV, as a mean over polarisations. The first transition at that point whose mean Kane energy is 1 eV or more lies 0.69 eV higher.", "Some polarisation reaches 1 per μm at 4.16 eV, and at 4.30 eV all of them do, a spread of 0.14 eV.", "Up to 11 eV, the mean ε₂, smoothed, has peaks of 7.9 at 5.5 eV and 5.8 at 8.4 eV.", "The remaining notes are on the crystal's structure and ground state.", "The magnetic order is undecided, since the lowest states are too close to rank with confidence.", "The gap depends on the order: in r²SCAN+U and on the same k-points, another state, with opposed spins and no net moment, has a gap that is 0.14 eV wider."]}, "run_times": {"this_property": ["HSE06 single point with band energies (24 atoms, 18 k-points, bands at 5 k-points, spin-polarised): 2.3 min on 16 vCPUs (AMD EPYC).", "r²SCAN+U single point with independent-particle optics, 2 runs (24 atoms, 144 k-points, spin-polarised): 52 s (1 k-point for the optics, 77 empty bands) and 8.9 min (107 empty bands) on 16 vCPUs (AMD EPYC).", "Together these used 3.2 vCPU-hours."]}}